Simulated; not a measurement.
{"formula": "Fe2Ga3", "space_group": "P-3m1", "property": "magnetocrystalline anisotropy and orbital moments", "method": {"name": "r²SCAN with spin–orbit coupling, in the projected form, by second variation, summed by tetrahedra", "program": "dft", "known_error": "On 20 ferromagnetic metals in our tests, given their measured structures and orders, it had the measured easy direction for 16 and the anisotropy constant within a factor of two for 10, but another order can reverse its sign. r²SCAN has no unique form for spins that can tilt. On 60 random magnets with small cells, in the DFT code but with smearing, older PAW data and coarser k-meshes, the spin–orbit part in its multicollinear form, which we trust less, differed from the projected form's by a median of 21%, and had the other sign for 6. In the projected form, second variation came within 10% of self-consistent runs for 56 of the 58 of those that had both."}, "notes": ["These values belong to the calculated collinear order, which may well not be the real one, and another order would have others.", "The anisotropy is for 0 K, and includes the dipolar energy. We haven't tested the orbital moments against measurements.", "An element's sites are numbered as they come in the structure.", "The remaining notes are on the crystal's structure and ground state.", "r²SCAN puts the magnetic metals Cr, Fe and Co too low in energy beside many of their compounds, so one that has been made can seem unstable, most of all where that element is among its competing phases.", "r²SCAN can give a metal moments that are too large, or that the real one lacks, and can choose the wrong order."], "caution": "The crystal's structure or ground state is in some doubt; see the notes after the results.", "values": {"anisotropy_constant_MJ_per_m3": 1.26, "anisotropy_energy_meV_per_magnetic_atom": 0.29, "easy_axis": "c", "direction_is_clear_of_the_k_point_error": true, "orbital_moments_μB": {"spins along c": {"Fe": 0.072, "Ga1": -0.006}, "spins along a": {"Fe": 0.051, "Ga1": -0.001}}}, "structure": {"cell": {"a": 4.147, "c": 4.938}, "sites": [["Fe", "2d", "1/3", "2/3", 0.1043], ["Ga", "1a", 0, 0, 0], ["Ga", "2d", "1/3", "2/3", 0.6142]], "relaxed_in": "r²SCAN", "starting_structure": "a calculated one from the Alexandria database"}, "ground_state": {"method": "r²SCAN", "program": "dft", "energy_above_hull_meV_per_atom": 9, "magnetic_order": "antiferromagnetic", "kind_of_order_is_decided_in_this_method": false}, "notes_on_the_results": {"notes": ["In the calculated order, spins are parallel out to 4.15 Å, and opposed in all of the Fe–Fe pairs at 4.58 Å and in none at 4.90 Å. The real crystal's pattern can be another.", "Spin–orbit coupling is added to the collinear state by second variation. In r²SCAN the spin moments within atomic spheres are Fe ±2.45, Ga1 ±0.08 μB.", "The easy axis is c. Spins at right angles to it, along a, cost 0.290 meV per magnetic atom more, so K = 1.26 MJ/m³, to within about 0.06 from the k-points and how they are summed.", "In meV per magnetic atom, the energy along a less that along c is made of +0.351 from spin–orbit coupling in second variation with smearing, +0.011 from removing the smearing and −0.072 from the dipolar fields between the atoms (without a sample's shape). Half the change in each element's spin–orbit energy is Fe +0.322, Ga +0.024. That splits what two elements cause together equally between them, and would add up to the first part if second order were exact.", "Orbital moments are means over a site's atoms, projected on orthogonalised (Löwdin) atomic orbitals, in second variation, and positive where parallel to the atom's spin.", "The dipolar part is summed over the spin density of the run without spin–orbit coupling. It leaves out each atom's field on itself, taking an atom to be all the points that lie nearest to it. With touching spheres as the atoms, it would be −0.071 meV per magnetic atom, in place of −0.072.", "In its projected form, r²SCAN sees the spin density only along the direction that is being tested, so a tilt of the spins away from that direction has no exchange field.", "The finest k-mesh has 1,944 points. The directions' energies are summed on it by tetrahedra, which have no smearing but converge more slowly with the k-mesh. The density, the spin and orbital moments and the elements' shares have a Gaussian smearing of 0.1 eV. The PAW data and the cutoff, of 561 eV, are the defaults of the DFT code.", "The remaining notes are on the crystal's structure and ground state.", "The magnetic order is undecided, since the lowest states are too close to rank with confidence."]}, "run_times": {"this_property": ["r²SCAN single point (10 atoms, 243 k-points, spin-polarised): 8 s on 4 vCPUs (Intel Xeon).", "NumPy and SciPy, dipolar sum over the spin density: 3 s on 4 vCPUs (Intel Xeon).", "r²SCAN single point with force-theorem magnetic anisotropy, continued from the converged state (10 atoms, 243 k-points, 1,944-point k-mesh for the non-self-consistent bands, spin-polarised): 2.1 min on 4 vCPUs (Intel Xeon).", "Together these used 9.0 vCPU-minutes."]}}